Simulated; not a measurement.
{"formula": "RbMnTiS3", "space_group": "P-1", "property": "magnetic ground state among collinear orders", "method": {"name": "r²SCAN", "program": "dft", "known_error": "On insulators without a U in our tests, it told rightly whether a magnet has a net moment or is an antiferromagnet in 124 of 135, missed measured ordered moments by 0.4 μB on average, and gave an order to 9 of 22 that really have none. Its competing phases and elements may have used any of our builds. Put on one zero, their energies agreed within 0.13 meV per atom in nine of ten, but about one magnetic run in fifty ended in another state."}, "notes": ["The moments are spins alone, and a site's is that within a sphere whose radius is about 0.4 of its atom's shortest bond.", "A label such as Mn2 counts that element's sites, in the structure's order."], "caution": "Some of these results are doubtful; see the notes after them.", "values": {"magnetic_order": "ferrimagnetic", "kind_of_order_is_decided_in_this_method": true, "net_moment_μB_per_formula_unit": 0.0, "site_moments_μB": {"Mn2": 3.72, "Mn1": -3.73, "Ti2": -0.65, "Ti1": -0.7, "Ti3": 0.69, "S1": -0.04, "S3": 0.03}, "list_of_orders": [{"order": "spins opposed in all of the Mn–Mn pairs at 3.72 Å, all at 5.01 Å and half at 7.67 Å", "energy_meV_per_magnetic_atom": -5.0}, {"order": "spins opposed in none of the Mn–Mn pairs at 3.72 Å, none at 5.01 Å and all at 7.67 Å (0.5 μB on Ti)", "energy_meV_per_magnetic_atom": -0.3}, {"order": "parallel spins on Mn with Ti opposed (0.5 μB on Ti)", "energy_meV_per_magnetic_atom": 0}, {"order": "the ground state's order (spins opposed in all of the Mn–Mn pairs at 3.72 Å, half at 5.01 Å and half at 7.67 Å)", "energy_meV_per_magnetic_atom": 5.0}]}, "structure": {"cell": {"a": 7.433, "b": 7.674, "c": 10.517, "alpha": 84.79, "beta": 69.44, "gamma": 75.69}, "sites": [["Rb", "2i", 0.0029, 0.4855, 0.2489], ["Rb", "2i", 0.4939, 0.5168, 0.7487], ["Mn", "2i", 0.1461, 0.9317, 0.2551], ["Mn", "2i", 0.3528, 0.0728, 0.7606], ["Ti", "1a", 0, 0, 0], ["Ti", "1d", 0.5, 0, 0], ["Ti", "2i", 0.2548, 0.9978, 0.4892], ["S", "2i", 0.0729, 0.7757, 0.4574], ["S", "2i", 0.1527, 0.8871, 0.7498], ["S", "2i", 0.2125, 0.2298, 0.9594], ["S", "2i", 0.2821, 0.7796, 0.0491], ["S", "2i", 0.3481, 0.1208, 0.2489], ["S", "2i", 0.425, 0.22, 0.5507]], "relaxed_in": "r²SCAN", "starting_structure": "a calculated one from the Alexandria database"}, "ground_state": {"method": "r²SCAN", "program": "dft", "energy_above_hull_meV_per_atom": 56}, "notes_on_the_results": {"notes": ["By their coarse meshes of k-points, the list's energies can be several meV off.", "The crystal's relaxation began in space group Cmcm with 12 atoms in the primitive cell, and didn't keep that symmetry.", "Spins are opposed in all of the Mn1–Ti3 pairs at 2.97 Å and in all of the Mn2–Ti2 pairs at 3.04 Å. The pairs that S bridges at over 140° are Ti–S–Ti at 5.03 Å (143°), all opposed.", "This is the lowest state found from 12 collinear starts. The list's distances and energies, per Mn or Ti atom, are from rougher runs with fewer k-points, on the structure relaxed from parallel spins. With the two compared states relaxed and with the full k-points, this state lies 23 meV per Mn or Ti atom below the state whose large Mn spins are parallel. The order that is lowest in the list ends 9.9 meV per Mn or Ti atom above this one. The list leaves out further states, from +11.0 up.", "This order ends lower than in the list, after a relaxation that shifts atoms by up to 0.11 Å.", "Without a U, the gap in r²SCAN of a compound with moments on an open d shell can be several times too narrow."]}}